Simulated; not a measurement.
{"material": "PtSbS", "space_group": "P2_13 (198)", "method": "Plane-wave PAW DFT in our DFT code, on a perfect, fully ordered crystal, which may really be disordered, or stable only at another pressure or temperature. The main method, r²SCAN, relaxed it at 0 K within its space group, and searched its primitive cell for a lower electronic or magnetic state. Its Fermi surface is in r²SCAN, PBEsol, LAK (the meta-GGA of Lebeda, Aschebrock and Kümmel), HSE06 and r²SCAN with spin–orbit coupling, all from that structure and any moments, with no further search. Spin–orbit coupling is left out unless it's named. The interpolated bands were cut into sheets at a row of energies, for a thermal mean at 295 K, and Chambers's formula was summed over the electrons' semiclassical orbits on them, without magnetic breakdown. Except in any section on phonons, the scattering isn't calculated. Every state is assumed to have either the same mean free path λ or the same relaxation time, whose size then cancels from the weak-field Hall coefficient.", "definitions": "The Hall tensor R is that of E = (R B) × J, and is negative for electrons. Its mean is a third of its trace. The Hall density is 1/|eR|, from that mean, and counts the carriers only for a single round pocket. ρλ is the resistivity times an equal path, and its mean is that of the mean conductivity. The Hall mobility is the size of the mean R over the mean resistivity, so in an anisotropic metal it mixes directions. It's left out where the anisotropy is extreme, or puts it above the mobility for every choice of axes. The ballistic conductance is per area of the named plane. x lies along a, y in the plane of a and b, and z at right angles to both.", "tests": "Our tests, as shares of a Hall tensor's largest component (or of 0.5e-10 m³/C, if that is more), for assumed scattering: in the main method, finer meshes and sheets moved about 4,000 metals' tensors at 0 K by a median 0.3%, about one in 100 by over 10%, and the worst by 56%. Our own sum over the triangles stands in for the orbits where the usual sheets failed, where ρλ differs over tenfold between directions, or where the tensors at 0 and 295 K lie very far apart. In PBEsol, VASP with BoltzTraP2 repeated 131 cells of up to 8 atoms within a median 2.5% for equal paths and 5% for equal times, though a tenth were over about 20% off, and the worst 73%. The finer settings moved the mean transverse magnetoresistance at 100 T nm by a median 0.3% of itself and up to 20%, where it's over 0.001%. HSE06's k-mesh is twice as coarse as the others', and neither it nor the phonons' meshes were tested.", "lab_check": "Our Hall coefficients missed their lab check, which was fixed beforehand for equal paths. In 15 nonmagnetic compounds at room temperature, two of them silicides and none an aluminide, the main method's differed from the measured ones by a median 59%, with one sign wrong, and 5 of 14 elements' signs were wrong too. For equal times the compounds' differed by 57%, with no sign wrong. With the phonons' own scattering they differed by 39%, with no sign wrong, in the 14 that gave a value. Most of the measurements are of films or were read off figures, and three doubtful ones were left out. Other studies of three of our worst misses, which we looked for only afterwards, differ from those used by up to tenfold and lie nearer to ours, so these figures may overstate our errors up to twofold.", "series": ["Crystals in P2_13 with 4 S, 4 Sb and 4 X in the primitive cell: Hall coefficients"], "doubts": ["Some of these results are doubtful; see the notes after them."], "with_the_phonons'_scattering": "Its phonons weren't calculated, so its stability is unchecked too.", "Hall_coefficient_at_295_K_for_assumed_scattering_1e-10_m3_C": {"r²SCAN": {"equal_mean_free_paths": 4.55, "equal_relaxation_times": -9.61}, "PBEsol": {"equal_mean_free_paths": 3.57, "equal_relaxation_times": -8.0}, "LAK": {"equal_mean_free_paths": 6.31, "equal_relaxation_times": -11.3}, "HSE06": {"equal_mean_free_paths": 6.79, "equal_relaxation_times": -10.2}, "r²SCAN with spin–orbit coupling": {"equal_mean_free_paths": 3.96, "equal_relaxation_times": -9.22}}, "its_mean_for_equal_paths": {"sign": "All 5 methods with a value have it positive, though they share that assumption.", "range_across_methods_1e-10_m3_C": 3.22, "as_percent_of_their_mean_size": 64.0, "equal_times_give_the_opposite_sign_in": ["r²SCAN", "PBEsol", "LAK", "HSE06", "r²SCAN with spin–orbit coupling"]}, "by_band_in_r²SCAN_for_equal_paths": {"about": "The bands near the Fermi level, upwards in energy, but for those with next to no part. Two that a screw axis sticks together on a face of the zone count as one.", "bands": [{"percent_of_the_conductivity": 64.0, "part_of_the_mean_Hall_coefficient_1e-10_m3_C": 11.2}, {"percent_of_the_conductivity": 36.0, "part_of_the_mean_Hall_coefficient_1e-10_m3_C": -6.66}]}, "magnetoresistance": {"about": "The rise of the resistivity in a field, in % and to no finer than 0.001, for equal paths. It depends only on the field times the path. A mean is over fields and currents along x, y and z. These values have no lab check.", "transverse_mean": {"r²SCAN": {"100 T nm": 1.8, "1000 T nm": 58.0}, "PBEsol": {"100 T nm": 1.8, "1000 T nm": 52.0}, "LAK": {"100 T nm": 1.6, "1000 T nm": 66.0}, "HSE06": {"100 T nm": 1.7, "1000 T nm": 67.0}, "r²SCAN with spin–orbit coupling": {"100 T nm": 2.3, "1000 T nm": 63.0}}, "longitudinal_mean": {"r²SCAN": {"100 T nm": 0.59, "1000 T nm": 15.0}, "PBEsol": {"100 T nm": 0.69, "1000 T nm": 17.0}, "LAK": {"100 T nm": 0.43, "1000 T nm": 12.0}, "HSE06": {"100 T nm": 0.48, "1000 T nm": 13.0}, "r²SCAN with spin–orbit coupling": {"100 T nm": 0.67, "1000 T nm": 12.0}}}, "Fermi_surface": {"r²SCAN": {"rho_lambda_1e-16_ohm_m2": 27.5, "mean_speed_1e5_m_s": 3.96, "ballistic_conductance_1e15_S_m2": {"(001)": 0.273, "(110)": 0.27, "(111)": 0.274}}, "PBEsol": {"rho_lambda_1e-16_ohm_m2": 24.6, "mean_speed_1e5_m_s": 3.83, "ballistic_conductance_1e15_S_m2": {"(001)": 0.302, "(110)": 0.301, "(111)": 0.309}}, "LAK": {"rho_lambda_1e-16_ohm_m2": 32.1, "mean_speed_1e5_m_s": 4.05, "ballistic_conductance_1e15_S_m2": {"(001)": 0.237, "(110)": 0.232, "(111)": 0.232}}, "HSE06": {"rho_lambda_1e-16_ohm_m2": 31.2, "mean_speed_1e5_m_s": 4.68, "ballistic_conductance_1e15_S_m2": {"(001)": 0.244, "(110)": 0.238, "(111)": 0.238}}, "r²SCAN with spin–orbit coupling": {"rho_lambda_1e-16_ohm_m2": 28.1, "mean_speed_1e5_m_s": 3.88, "ballistic_conductance_1e15_S_m2": {"(001)": 0.263, "(110)": 0.263, "(111)": 0.27}}}, "at_0_K": {"Hall_coefficient_1e-10_m3_C": {"r²SCAN": {"equal_mean_free_paths": 9.52, "equal_relaxation_times": -9.8}}, "largest_change_of_a_component_with_finer_meshes_and_sheets_in_r²SCAN": {"equal_mean_free_paths": {"1e-10_m3_C": 0.032, "percent_of_the_largest_component": 0.3}, "equal_relaxation_times": {"1e-10_m3_C": 0.023, "percent_of_the_largest_component": 0.2}}}, "copper_calculated_likewise": {"Hall_coefficient_at_295_K_1e-10_m3_C": {"with_the_phonons'_scattering": {"r²SCAN": -0.399, "PBEsol": -0.389, "RPBE": -0.477}, "equal_mean_free_paths": {"r²SCAN": -0.357, "PBEsol": -0.358, "LAK": -0.35, "HSE06": -0.375}, "equal_relaxation_times": {"r²SCAN": -0.452, "PBEsol": -0.453, "LAK": -0.444, "HSE06": -0.472}}, "transverse_magnetoresistance_at_100_T_nm_percent": {"r²SCAN": 0.027, "PBEsol": 0.027, "LAK": 0.027, "HSE06": 0.028}}, "structure_in_r²SCAN": {"conventional_cell": {"lengths_A": [6.2446, 6.2446, 6.2446], "angles_deg": [90.0, 90.0, 90.0]}, "primitive_vectors_A": [[6.2446, 0.0, 0.0], [0.0, 6.2446, 0.0], [0.0, 0.0, 6.2446]], "fractional_sites": [["Pt", 0.2572, 0.2572, 0.2572], ["Pt", 0.2428, 0.7428, 0.7572], ["Pt", 0.7428, 0.7572, 0.2428], ["Pt", 0.7572, 0.2428, 0.7428], ["Sb", 0.6286, 0.6286, 0.6286], ["Sb", 0.8714, 0.3714, 0.1286], ["Sb", 0.3714, 0.1286, 0.8714], ["Sb", 0.1286, 0.8714, 0.3714], ["S", 0.8621, 0.8621, 0.8621], ["S", 0.6379, 0.1379, 0.3621], ["S", 0.1379, 0.3621, 0.6379], ["S", 0.3621, 0.6379, 0.1379]]}, "notes_on_the_results": {"doubts": ["In HSE06 the program warned of a possible lower state, with a gap or unpaired spins, though true metals can get that warning too. None was searched for.", "The mean Hall coefficient's sign depends on the scattering: r²SCAN's for equal paths is the opposite of that for equal times, and so may be wrong."]}, "run_times": ["r²SCAN relaxation of the crystal, with a search for lower electronic states, in our DFT code (12 atoms): 123 s on 32 vCPUs (AMD EPYC).", "r²SCAN Fermi sheets at 295 K, with their orbits in a magnetic field, in our DFT code (12 atoms): 58 s on 16 vCPUs (AMD EPYC).", "r²SCAN Fermi sheets at 0 K, with their orbits in a magnetic field, in our DFT code, 2 runs (12 atoms): 45 to 92 s each on 16 vCPUs (Intel Xeon).", "PBEsol Fermi sheets at 295 K, with their orbits in a magnetic field, in our DFT code (12 atoms): 45 s on 16 vCPUs (AMD EPYC).", "LAK Fermi sheets at 295 K, with their orbits in a magnetic field, in our DFT code (12 atoms): 53 s on 16 vCPUs (Intel Xeon).", "HSE06 Fermi sheets at 295 K, with their orbits in a magnetic field, in our DFT code (12 atoms): 116 s on 16 vCPUs (Intel Xeon).", "r²SCAN with spin–orbit coupling Fermi sheets at 295 K, with their orbits in a magnetic field, in our DFT code (12 atoms): 221 s on 16 vCPUs (AMD EPYC)."]}